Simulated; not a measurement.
{"property": "core-level binding energies and their shifts (XPS)", "surface": "Ge(100)-(2×1), with one OH and one H on each dimer, and every OH on the same side of the row", "species": "InMe3 (trimethylindium), after a reaction on the surface. It is split into C2H6In (bonded to the surface's O) and CH3 (bonded to the surface's Ge). Within the adsorbate 1 In–C bond opened. Within the slab 1 Ge–O bond opened and 1 Ge–O bond formed.", "structure_from": "r²SCAN+rVV10 in our DFT code relaxed it, after a search with a learned potential. That search was for the whole adsorbate and met this product on the way, so other products may lie lower, and the barrier to it wasn't calculated. In that functional it lies at -1.62 eV from the clean slab and the free adsorbate.", "series": ["Core levels of the products of the adsorption of the compounds MMe3 on Ge(100)-(2×1), with one OH and one H on each dimer, and every OH on the same side of the row, changing the central atom M", "Core levels of the products of the adsorption of InMe3 on the hydroxylated (100) faces of Si and Ge, changing the share of Ge", "Core levels of the products of the adsorption of InMe3 on Ge(100), changing how the surface is ended"], "slab": "The slab was cut from the bulk crystal, with 7 atomic layers and an H-capped back. The lowest 2 layers and their H are held. The best arrangements from annealing with the learned potential PET-MAD-S were at most 0.01 eV lower in DFT. Here its cell has 56 Ge, 33 H, 4 O, In and 3 C in all, on 1.28 nm², which makes 0.78 of the added species per nm².", "definition": "A binding energy is the energy that takes one electron out of that atom's core shell, with the other electrons relaxed and the nuclei held, as in the main line of an X-ray photoelectron spectrum (XPS). It counts from the clean face's vacuum level, with the substrate's own lines held where they are on the clean face, as spectra are aligned in practice. A measured spectrum counts from the sample's Fermi level, and so lies several eV lower, so it's the distances between the lines here, the substrate's included, that compare with one. A shift is this line less the other, so that a positive one is a higher binding energy. Its initial-state part is the change in the depth of the shell's Kohn–Sham level without a hole, and its final-state part is the rest, which is negative where the hole is better screened. Satellites, multiplets and vibrations are left out.", "method": "Plane-wave PAW DFT in VASP 6.6.1, in r²SCAN, HSE06 and PBEsol, all on that one structure, with a cutoff of 450 eV, real-space projectors, Gaussian smearing of 0.05 eV, a shifted 2×2 mesh, and the Coulomb kernel cut off across the vacuum. The PAW files are Ge_d, H, O, In_d and C. Each energy is the difference of two self-consistent total energies, with and without the hole (ΔSCF). The hole is spherical and has no spin, and the rest of the core is frozen. The runs have no spin. The electron leaves the slab. Our own classical correction turns the thin slab, with a hole in every cell, into a thick solid with one hole. It treats the hole as a charge in a layered dielectric (after Komsa and Pasquarello, Phys. Rev. Lett. 110, 095505, 2013), whose permittivity is the slab's own answer to a field in r²SCAN. With a hole the bands' fillings are held, with few or no empty bands, so VASP's warnings of too few bands and of their order are expected. The energy is minimised until a step gains under 3 meV, or for at most 16 steps (twice, if those still gain over 30), in PBEsol from the ground state's orbitals, and then in each other functional from the last one's. That aims at the state which grows out of the ground state, though where the hole pulls an empty level down, electrons can drift into it. Ge's 3d shell is in the valence, so a hole in its 3p shell stands in for one in 3d. HSE06 took one point of that mesh, plus r²SCAN's change from there to the whole mesh. Charges are Bader's, from critic2, and count the hole's own. They're only a rough guide to a shift, since a hole makes its atom's basin swell, and the border between two atoms of one element moves easily. So a species' gain of Bader electrons overstates what the hole draws from the slab, most of all where its atom is bonded to the surface. A bond here is a distance within about 0.4 Å of the sum of two covalent radii.", "scale": "The calculation gives only differences, so each functional is made to match one measured line of each element, which no shift depends on: In 3d5/2 at 443.9 eV from the Fermi level in indium (as given by the X-Ray Data Booklet), with HSE06 made to match r²SCAN on InMe3 gas instead; C 1s at 290.84 eV in CH4 gas (as given by Wang and Chong, 2025); Ge 3d5/2 at 36.85 eV in GeH4 gas (our estimate from the unresolved doublet's 36.9 eV in Perry and Jolly, 1973, on a later calibration); O 1s at 539.9 eV in H2O gas (as given by Ozaki et al., 2016). ", "known_errors": "Our lab check was on bare and ended faces of Si, Ge, diamond and SiC, small organic molecules on Si and Ge, and bare III–V faces. r²SCAN missed 31 measured shifts between two lines of one element in one sample by 0.12 eV on average, or 25% of their mean size (HSE06 by 0.12 eV and PBEsol by 0.14 eV), and by 0.6 at most, and had the right sign in 24 of the 25 of 0.2 eV or more. It missed 6 distances between lines of unlike elements by 0.17 eV on average, or 0.06% (HSE06 by 0.16 eV and PBEsol by 0.24 eV), and by 0.3 at most. In a change of those from one species or surface to another it missed by 0.23 eV, or 25% of the changes' mean size. That met our own marks. It had no case like this one, with such a species on this sort of substrate, so these values' errors may be larger. The scale of In is set in a metallic crystal, and carries over to other materials less well. On such scales r²SCAN's binding energies of gases were off from measurements by -0.1 to +0.1 eV for Sn, -1.2 to -0.3 eV for Ti, -1.1 to -0.3 eV for Cr, +0.3 to +0.4 eV for Fe and +0.2 to +0.9 eV for Co (at most 0.3%), and no other element was tested. A distance between such a line and another element's has that error too, and shifts between like compounds should be surer. On the molecules by which we chose the PAW files, r²SCAN's shifts differed on average from those of all-electron PySCF, whose whole core relaxes, by 0.04 eV for In (2%; 3 molecules; 0.08 eV in the final-state part alone), 0.05 eV for C (1%; 10 molecules; 0.03 eV in the final-state part alone), 0.04 eV for Ge (1%; 5 molecules; 0.10 eV in the final-state part alone) and 0.03 eV for O (2%; 8 molecules; 0.05 eV in the final-state part alone). In tests on a few insulators and semiconductors, a line moved by 0.03 eV on average and 0.16 at most with the holes twice as far apart, at the same coverage (21 holes, in PBEsol); by 0.03 eV on average and 0.10 at most with a thicker slab (9 holes, in PBEsol); by 0.01 eV on average and 0.08 at most with a finer k-mesh (15 holes, in PBEsol); by 0.03 eV on average and 0.13 at most with a cutoff of 600 eV and exact projectors (9 holes, in r²SCAN). No shift of a surface species from a free molecule was checked against measurements, and such a one also has the error of the face's vacuum level. The lines are for this coverage, and include the field of the species in the other cells. In three PBEsol tests outside metals, a quarter of the coverage moved a line by 0.14 to 0.37 eV, or 14 to 27% of the species' change to the vacuum level. A line also depends on its structure: bonds 0.02 Å shorter moved one molecule's Hf 4f by 0.22 eV.", "substrate": {"about": "Its own lines are of a hole on one atom near the clean slab's middle, which is only 6 Å under its outermost atoms, moved by their initial-state shifts to the mean of that element's atoms there.", "binding_energy_eV": {"Ge 3d5/2": {"r²SCAN": 33.84, "HSE06": 33.95, "PBEsol": 33.87}}, "standard_deviation_of_those_atoms'_levels_in_r²SCAN_eV": {"Ge": 0.11}, "electronic_permittivity_in_the_slab's_middle_in_r²SCAN": 14.6, "change_of_the_vacuum_level_from_the_clean_face's_in_r²SCAN_eV": -0.58}, "lines": [{"line": "In 3d5/2", "atom": "In1", "which_is": "In in C2H6In, bonded to 2 C, and to 2 O of the surface", "atoms_like_it_with_itself": 1, "bond_lengths_ang": {"C": [2.14, 2.14], "surface O": [2.15, 2.29]}, "height_over_the_clean_face's_outermost_heavy_atom_ang": 1.0, "binding_energy_eV": {"r²SCAN": 449.57, "HSE06": 449.59, "PBEsol": 449.46}, "shifts": [{"from": "free InMe3's In bonded to 3 C", "eV": {"r²SCAN": -0.92, "HSE06": -0.9, "PBEsol": -1.04}, "initial-state_part_in_r²SCAN_eV": 0.54, "final-state_part_in_r²SCAN_eV": -1.46}], "in_r²SCAN": {"bader_charge_without_and_with_the_hole_e": [1.39, 1.79], "species'_gain_of_bader_electrons_with_the_hole": 0.25, "correction_for_the_hole's_images_already_included_eV": 2.79}}, {"line": "C 1s", "atom": "C2", "which_is": "C in CH3, bonded to 3 H, and to Ge of the surface", "atoms_like_it_with_itself": 1, "bond_lengths_ang": {"H": [1.09, 1.09, 1.09], "surface Ge": [1.97]}, "height_over_the_clean_face's_outermost_heavy_atom_ang": 0.3, "binding_energy_eV": {"r²SCAN": 288.84, "HSE06": 288.89, "PBEsol": 288.84}, "shifts": [{"from": "free InMe3's C bonded to 3 H and In", "eV": {"r²SCAN": -0.51, "HSE06": -0.5, "PBEsol": -0.64}, "initial-state_part_in_r²SCAN_eV": 1.28, "final-state_part_in_r²SCAN_eV": -1.79}], "in_r²SCAN": {"bader_charge_without_and_with_the_hole_e": [-0.35, -1.21], "species'_gain_of_bader_electrons_with_the_hole": 0.45, "correction_for_the_hole's_images_already_included_eV": 2.55}}, {"line": "C 1s", "atom": "C3", "which_is": "C in C2H6In, bonded to 3 H and In", "atoms_like_it_with_itself": 2, "bond_lengths_ang": {"H": [1.09, 1.09, 1.09], "In": [2.14]}, "height_over_the_clean_face's_outermost_heavy_atom_ang": 1.5, "binding_energy_eV": {"r²SCAN": 288.49, "HSE06": 288.55, "PBEsol": 288.54}, "shifts": [{"from": "free InMe3's C bonded to 3 H and In", "eV": {"r²SCAN": -0.86, "HSE06": -0.84, "PBEsol": -0.93}, "initial-state_part_in_r²SCAN_eV": 0.53, "final-state_part_in_r²SCAN_eV": -1.39}], "in_r²SCAN": {"bader_charge_without_and_with_the_hole_e": [-0.31, -1.21], "species'_gain_of_bader_electrons_with_the_hole": 0.16, "range_of_the_like_atoms'_initial-state_shifts_from_this_one_eV": [0.0, 0.17], "correction_for_the_hole's_images_already_included_eV": 2.91}}, {"line": "Ge 3d5/2", "atom": "Ge4", "which_is": "surface Ge bonded to 3 Ge, and to C of the species", "atoms_like_it_with_itself": 1, "bond_lengths_ang": {"Ge": [2.44, 2.44, 2.49], "species C": [1.97]}, "height_over_the_clean_face's_outermost_heavy_atom_ang": -1.6, "binding_energy_eV": {"r²SCAN": 34.0, "HSE06": 34.1, "PBEsol": 34.01}, "shifts": [{"from": "the substrate's own line", "eV": {"r²SCAN": 0.16, "HSE06": 0.15, "PBEsol": 0.14}, "initial-state_part_in_r²SCAN_eV": 0.0, "final-state_part_in_r²SCAN_eV": 0.16}], "in_r²SCAN": {"bader_charge_without_and_with_the_hole_e": [0.4, 0.07], "correction_for_the_hole's_images_already_included_eV": 2.29}}, {"line": "O 1s", "atom": "O5", "which_is": "surface O bonded to H and Ge, and to In of the species", "atoms_like_it_with_itself": 1, "bond_lengths_ang": {"H": [0.96], "Ge": [2.12], "species In": [2.15]}, "height_over_the_clean_face's_outermost_heavy_atom_ang": -1.1, "binding_energy_eV": {"r²SCAN": 535.6, "HSE06": 535.57, "PBEsol": 535.59}, "in_r²SCAN": {"bader_charge_without_and_with_the_hole_e": [-1.29, -0.84], "correction_for_the_hole's_images_already_included_eV": 2.45}}, {"line": "O 1s", "atom": "O6", "which_is": "surface O bonded to H and Ge, and to In of the species", "atoms_like_it_with_itself": 1, "bond_lengths_ang": {"H": [0.96], "Ge": [1.89], "species In": [2.29]}, "height_over_the_clean_face's_outermost_heavy_atom_ang": 0.3, "binding_energy_eV": {"r²SCAN": 536.81, "HSE06": 536.8, "PBEsol": 536.76}, "in_r²SCAN": {"bader_charge_without_and_with_the_hole_e": [-1.27, -0.81], "correction_for_the_hole's_images_already_included_eV": 2.58}}, {"line": "Ge 3d5/2", "atom": "Ge7", "which_is": "surface Ge bonded to 2 O and 3 Ge", "atoms_like_it_with_itself": 1, "bond_lengths_ang": {"O": [1.89, 2.12], "Ge": [2.44, 2.46, 2.66]}, "height_over_the_clean_face's_outermost_heavy_atom_ang": -1.6, "binding_energy_eV": {"r²SCAN": 34.61, "HSE06": 34.76, "PBEsol": 34.55}, "shifts": [{"from": "the substrate's own line", "eV": {"r²SCAN": 0.77, "HSE06": 0.8, "PBEsol": 0.68}, "initial-state_part_in_r²SCAN_eV": 0.51, "final-state_part_in_r²SCAN_eV": 0.26}], "in_r²SCAN": {"bader_charge_without_and_with_the_hole_e": [0.86, 0.65], "correction_for_the_hole's_images_already_included_eV": 2.29}}], "agreement_of_the_functionals": {"shifts_whose_sign_they_agree_on": 5, "shifts_whose_sign_they_disagree_on": 0, "their_mean_span": "0.10 eV, or 16% of the shifts' mean size"}, "clean_face's_top_atoms'_binding_energies_in_r²SCAN_eV": ["O bonded to H and Ge, 0.0 Å deep: 536.06", "Ge bonded to O and 3 Ge, 1.7 Å deep: 34.35", "Ge bonded to H and 3 Ge, 1.6 Å deep: 33.93", "Ge bonded to 4 Ge, 2.9 Å deep: 33.77"], "structure": {"about": "In Å, with z along the outward normal. The atoms with lines are numbered, and the rest of the species and the slab's nearest atoms follow.", "cell_ang": [[11.313, 0.0, 0.0], [0.0, 11.313, 0.0], [0.0, 0.0, 24.0]], "atoms": ["In1 0.00 0.00 0.00", "C2 4.28 1.62 -0.72", "C3 -1.65 -1.25 0.54", "Ge4 4.69 1.14 -2.58", "O5 0.25 0.02 -2.13", "O6 1.70 -1.37 -0.69", "Ge7 1.67 -1.49 -2.58", "H -1.50 -1.67 1.54", "H -1.75 -2.07 -0.17", "H -2.56 -0.66 0.55", "C 1.02 1.76 0.68", "H 0.34 2.39 1.25", "H 1.36 2.31 -0.19", "H 1.87 1.51 1.31", "H 3.74 0.80 -0.24", "H 3.68 2.52 -0.68", "H 5.22 1.79 -0.18", "H -0.56 -0.14 -2.64", "H 2.19 -2.09 -0.28", "O -1.60 -4.23 -0.98", "Ge 2.85 0.21 -3.88", "Ge 5.60 3.02 -3.86", "Ge -0.06 -2.68 -3.85", "Ge 6.44 -0.64 -2.62", "H 1.13 4.65 -1.16", "H 6.82 -0.99 -1.17", "Ge 3.53 -3.39 -2.58", "H -1.75 1.91 -1.15", "H -2.35 -4.82 -0.77", "H -4.36 4.15 -0.41", "Ge -2.06 2.23 -2.63", "H 4.00 -3.85 -1.17"]}, "run_times": ["the ground state of a slab in VASP, in PBEsol and then r²SCAN, with its answer to a field (97 atoms): 900 s on 16 vCPUs (Intel Xeon).", "the ground state of a slab in VASP, in PBEsol and then r²SCAN and then HSE06 (97 atoms): 2,819 s on 16 vCPUs (AMD EPYC).", "a core hole of a slab in VASP, in PBEsol and then r²SCAN, 7 runs (97 atoms): 485 to 755 s each on 16 vCPUs (AMD EPYC, Intel Xeon).", "a core hole of a slab in VASP, in PBEsol and then r²SCAN and then HSE06, 7 runs (97 atoms): 1,517 to 3,022 s each on 16 vCPUs (AMD EPYC, Intel Xeon)."]}